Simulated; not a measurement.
{"formula": "Mg2TiPd3", "space_group": "Cmmm", "property": "electric field gradients and quadrupole couplings", "method": {"name": "r²SCAN", "program": "our DFT code", "known_error": "In our tests on 74 crystals, 83 quadrupole couplings of various elements lay typically 10% from the measured ones, and within 25% four times in five, though small ones can be far off."}, "notes": ["The gradients are for atoms at rest. Vzz is the tensor's principal value of largest size. A coupling is the size of eQVzz/h, for the isotope's tabulated quadrupole moment Q (Stone, IAEA, INDC(NDS)-0833, 2021). A site's number counts its element's sites in the structure's order."], "caution": "Some of these results are doubtful; see the notes after them.", "values": {"sites": {"Mg1": {"Vzz_1e21_V_per_m2": 0.4, "asymmetry": 0.91, "isotope": "25Mg", "quadrupole_coupling_size_MHz": 1.92, "highest_NQR_line_MHz": 0.515}, "Mg2": {"Vzz_1e21_V_per_m2": 0.26, "asymmetry": 0.79, "isotope": "25Mg", "quadrupole_coupling_size_MHz": 1.25, "highest_NQR_line_MHz": 0.342}, "Mg3": {"Vzz_1e21_V_per_m2": 0.31, "asymmetry": 0.75, "isotope": "25Mg", "quadrupole_coupling_size_MHz": 1.49, "highest_NQR_line_MHz": 0.412}, "Ti": {"Vzz_1e21_V_per_m2": 0.33, "asymmetry": 0.2, "Vzz_axis": "along c", "isotope": "49Ti", "quadrupole_coupling_size_MHz": 1.98, "highest_NQR_line_MHz": 0.422}, "Pd1": {"Vzz_1e21_V_per_m2": 3.74, "asymmetry": 0.17, "isotope": "105Pd", "quadrupole_coupling_size_MHz": 59.7, "highest_NQR_line_MHz": 17.8}, "Pd2": {"Vzz_1e21_V_per_m2": -1.55, "asymmetry": 0.0, "isotope": "105Pd", "quadrupole_coupling_size_MHz": 24.8, "highest_NQR_line_MHz": 7.43}}}, "structure": {"cell": {"a": 4.49, "b": 13.504, "c": 6.268}, "sites": [["Mg", "2a", 0, 0, 0], ["Mg", "2d", 0, 0, 0.5], ["Mg", "4i", 0, 0.3327, 0], ["Ti", "4j", 0, 0.3371, 0.5], ["Pd", "4l", 0, 0.5, 0.2538], ["Pd", "8n", 0, 0.1724, 0.2639]], "relaxed_in": "r²SCAN", "starting_structure": "a calculated one from the Alexandria database"}, "ground_state": {"method": "r²SCAN", "program": "our DFT code", "energy_above_hull_meV_per_atom": 7, "magnetic_order": "none"}, "notes_on_the_results": {"notes": ["At Ti, a coarser mesh of k-points changes the gradient by 5%.", "The gradient at Pd1 and Pd2 is what is left of large parts that cancel. In our repeats of gradients over 0.3 × 10²¹ V/m² that passed our other checks, our DFT code's and VASP's sizes differed by over a quarter at 3 of 36 sites of Pd and 12 of 55 of Pt.", "At Mg1, Mg2, Mg3, Pd1 and Pd2, a coarser mesh of k-points may change the gradient by up to a quarter, or by 0.04 × 10²¹ V/m² where it is small.", "Where the asymmetry is near 1, Vzz's sign and axis say little."]}, "run_times": {"this_property": ["Our DFT code, r²SCAN single point with electric field gradients, 2 runs (12 atoms): 7 s (480 k-points) and 18 s (960 k-points) on 16 vCPUs."]}}